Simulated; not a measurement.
{"formula": "Rh6In2C", "space_group": "Fm-3m", "property": "relaxed structure and formation energy", "method": {"name": "r²SCAN", "program": "dft", "known_error": "On alloys and other crystals with few anions or none in our tests, it missed measured formation enthalpies by 0.05 eV per atom and volumes by 1.5% on average. Its competing phases and elements may have used one too. Put on one zero, their energies agreed within 0.13 meV per atom in nine of ten, but about one magnetic run in fifty ended in another state."}, "notes": ["A learned potential took the relaxation's first steps, and DFT finished it. No distortion of lower symmetry was looked for, except any that an order of spins or orbitals brings, so the crystal may be unstable against one.", "The hull is built from a list of measured and predicted phases of these elements, in the same method. Most of those were relaxed by a learned potential and then loosely by DFT, which in a few left the potential's cell as it was.", "In our tests the cohesive energies of 22 transition metals missed by 0.4 eV per atom on average, and a compound carries its elements' errors in proportion.", "The states at the Fermi level are averaged over about 0.1 eV.", "Our list of phases has no other structure of this formula, so none was compared."], "values": {"formation_energy_eV_per_atom": -0.26, "energy_above_hull_meV_per_atom": 0, "cohesive_energy_eV_per_atom": 5.27, "band_gap_eV": 0.0, "states_at_fermi_level_per_eV_per_atom": 0.71, "unenhanced_sommerfeld_coefficient_mJ_per_K2_per_mol_of_atoms": 1.68, "density_g_per_cm3": 11.2, "volume_Å3_per_atom": 14.15, "magnetic_order": "none", "dimensions_of_bonding": 3, "is_polar": false, "nearest_neighbours_Å": {"Rh–C": 2.03, "Rh–In": 2.82}, "neighbours": {"Rh": "1 C at 2.03 Å, 8 Rh (4 at 2.78 and 4 at 2.87 Å) and 4 In at 2.82 Å", "In": "12 Rh at 2.82 Å [cuboctahedron]", "C": "6 Rh at 2.03 Å [CRh₆ octahedron]"}, "shortest_distances_of_other_pairs_Å": {"In–In": 3.99}, "lowest_mixture_of_other_formulas": [{"formula": "RhIn", "space_group": "Pm-3m", "share_of_atoms": 0.444, "formation_energy_eV_per_atom": -0.515, "structure_is_from": "the Materials Project"}, {"formula": "Rh", "share_of_atoms": 0.444}, {"formula": "C", "share_of_atoms": 0.111}], "energy_above_that_mixture_meV_per_atom": -31}, "structure": {"cell": {"a": 7.987}, "sites": [["Rh", "24e", 0.2543, 0, 0], ["In", "8c", 0.25, 0.25, 0.25], ["C", "4a", 0, 0, 0]], "relaxed_in": "r²SCAN", "before_relaxation": {"source": "a guess, made by putting other elements into another crystal's structure, and relaxing or resizing it with learned potentials", "space_group": "Fm-3m", "cell": {"a": 7.983}, "sites": [["Rh", "24e", 0.2543, 0, 0], ["In", "8c", 0.25, 0.25, 0.25], ["C", "4a", 0, 0, 0]]}}, "notes_on_the_results": {"notes": ["The formation energy is relative to fcc Rh, tetragonal In and graphite.", "The relaxed crystal is itself among the listed phases, one built by analogy with a form of Rh₆In₂B.", "No lower state came from starting with parallel or opposed spins."]}, "run_times": {"relaxation_and_ground_state": ["The learned potential PET-MAD, first guess at the structure, which DFT may not use (9 atoms): 12 s on 4 vCPUs (Intel Xeon).", "r²SCAN single point, 10 runs (9 atoms): from 6 s (432 k-points, light settings) to 22 s (7×7×7 k-mesh, spin-polarised, light settings) on 4 vCPUs (AMD EPYC), summing to 1.9 min.", "r²SCAN single point, 3 runs (18 atoms, spin-polarised, light settings): from 10 s to 15 s (both of those: 256 k-points) on 16 vCPUs, summing to 37 s.", "r²SCAN relaxation (9 atoms, 7×7×7 k-mesh, 4 steps): 11 s on 4 vCPUs (AMD EPYC).", "r²SCAN single point with band energies (9 atoms, 7×7×7 k-mesh, bands at 72 k-points): 20 s on 4 vCPUs (AMD EPYC).", "Together these used 21 vCPU-minutes."]}}